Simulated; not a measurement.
{"step": "Si• + H₂O → Si–OH + H", "site": "a dangling bond on Si, backed by two C and one N", "place": "0.6 Å into the 4H-SiC from interface 2, 4H-SiC(11-20) under nitrided SiO₂", "stack": "nitrided SiO₂ on 4H-SiC(11-20)", "series": ["a molecule that passivates one dangling bond and frees an H atom (at H164, a dangling bond on Si, backed by two C and one N) in a stack of nitrided SiO₂ on 4H-SiC(11-20), by the molecule", "the step X• + H₂O → X–OH + H (X is the site's own atom), at the dangling bonds in a stack of nitrided SiO₂ on 4H-SiC(11-20)"], "model": "The clean cell has 251 atoms and is 10.7 × 10.1 Å in the plane. It repeats 15 Å of 4H-SiC and 12 Å of amorphous SiO₂, with no vacuum. In the plane the 4H-SiC has r²SCAN's lattice constant (a = 3.078 Å). The film is one small, fully bonded network of about 2.3 g/cm³, which stands in for the glass. Each face has seven Si–O and one C–Si bonds to the film, with six threefold N atoms in place of C. The cell is one of 48 networks that were annealed by switching bonds under a model of springs, with four H atoms on chosen sorts of site. The learned potential PET-MAD relaxed the lowest, and r²SCAN chose among eight for a low energy, a clean gap, a small field in the channel and a usual density. The cell was aged until 47 anneals and pushes with PET-MAD proposed nothing that r²SCAN put 0.01 eV lower. r²SCAN then relaxed its atoms and its period. A real interface has many local structures, and this is only one.", "method": "Plane-wave PAW DFT in our DFT code, with waves that fade out about a cutoff of 510 eV and end at 561, the one k-point (¼, ¼, ¼) and 0.01 eV of Gaussian smearing. A model of springs sketched routes for this step, with its possible partners and the sides from which they meet. PET-MAD and another learned potential followed those, and proposed 7 routes. The meta-GGA r²SCAN took a single point at each one's top, and relaxed the ends of each, with all atoms free in a fixed lattice. It ran a climbing-image nudged elastic band of five inner images on 2 of them, and the one with about the lowest top is given, with a preference for the named bonds and for low ends. The screened hybrid HSE06 then relaxed that route's ends and band again. The values in the double range-separated hybrid HISS and the long-range corrected hybrid LC-ωPBE are single points on HSE06's structures. The values in r²SCAN+rVV10 and the GGA RPBE are single points on r²SCAN's structures. The periodic images of each stage's fitted dipole are removed by this study's own model of layered dielectrics. Every functional's start, top and end were solved with a search for lower electronic states. This is one step at one site of one model, and another mechanism can be lower. The energies have no vibrations, tunnelling or temperature.", "known_errors": "Against 10 measured activation energies of H₂'s reaction with dangling bonds and of the H's loss, with zero-point terms, HSE06 was 0.35 eV off on average (16% of their size). That missed our marks, but beat predicting no change between like cases. The others' mean misses were: HISS 0.36 eV (17%), r²SCAN 0.39 eV (18%). At the Si and Ge of a channel, its barriers counted from H₂ in the gas were on average 0.33 eV too low (21%), and its energies to free an H atom 0.48 eV too high (18%). Some of the measured barriers count from H₂ dissolved in the oxide, which could move that first error by 0.1 eV (6%) either way. Those are all in Si, SiGe, SiC or SiO₂, and no other material's, passivant's or step's energy was checked. In 162 cases drawn at random, a wider search from another seed found a top over 0.1 eV lower in r²SCAN for 11, by up to 1.05 eV (65% of its barrier). In 124 cases, VASP's r²SCAN barrier on the same structures differed by 0.01 eV on average (0.9%). A site alone was relaxed once from the clean stack's structure, with no search for lower forms. ", "notes": ["In HSE06 and r²SCAN the step between the relaxed ends differs from its name, as Si1–O252 is bonded at both ends.", "In HSE06 and r²SCAN the program warned that an end may lie above its minimum, which would make the barrier from it too low.", "In HSE06 the path dips at least 0.06 eV under its start on that side of the top, so the barrier from that dip is higher.", "In r²SCAN another route's start, with the reactants placed otherwise, lies 0.09 eV under this one's, so the barrier from there is that much higher."], "conventions": "The reaction energy is the end's less the start's. Each is this route's own local minimum, with the reactants or the products side by side, and their lowest form can lie well under it. Atoms keep their numbers in the clean stack, but for added ones and the site's own H, which follow those, and z runs across the layers. Each near atom is given in one periodic image, so a bond may cross the cell's edge. An IAO charge is an atom's charge in our DFT code's intrinsic atomic orbitals.", "bonds_in_HSE06": {"broken": ["O252–H254"]}, "barrier_eV": {"HSE06": 0.92, "HISS": 1.01, "LC-ωPBE": 0.99, "r²SCAN": 0.84, "r²SCAN+rVV10": 0.83, "RPBE": 0.8}, "reverse_barrier_eV": {"HSE06": 0.71, "HISS": 0.96, "LC-ωPBE": 1.01, "r²SCAN": 0.79, "r²SCAN+rVV10": 0.79, "RPBE": 0.48}, "reaction_energy_eV": {"HSE06": 0.21, "HISS": 0.05, "LC-ωPBE": -0.03, "r²SCAN": 0.06, "r²SCAN+rVV10": 0.04, "RPBE": 0.33}, "eV over the neutral dangling bond alone and H₂O in the gas": {"start": {"HSE06": -0.03, "HISS": -0.03, "LC-ωPBE": 0.09, "r²SCAN": -0.2, "r²SCAN+rVV10": -0.41, "RPBE": 0.46}, "top": {"HSE06": 0.89, "HISS": 0.99, "LC-ωPBE": 1.08, "r²SCAN": 0.64, "r²SCAN+rVV10": 0.42, "RPBE": 1.26}, "end": {"HSE06": 0.18, "HISS": 0.02, "LC-ωPBE": 0.06, "r²SCAN": -0.14, "r²SCAN+rVV10": -0.37, "RPBE": 0.79}}, "agreement_of_the_functionals": {"spread_of_the_barrier": "0.21 eV, or 23% of HSE06's barrier", "all_give_the_reaction_energy_one_sign": false}, "paths": {"HSE06": {"distance_along_it_angstrom": [0.0, 1.06, 1.83, 2.72, 3.49, 4.6, 5.72], "uncorrected_energy_eV": [0.0, -0.06, -0.02, 0.91, 0.44, 0.42, 0.19], "lengths_angstrom": {"Si1–O252": [1.86, 1.86, 1.87, 1.74, 1.63, 1.62, 1.62], "O252–H254": [0.98, 0.99, 0.97, 1.14, 2.0, 2.4, 3.34]}}, "r²SCAN": {"distance_along_it_angstrom": [0.0, 0.91, 1.88, 2.76, 3.62, 5.35, 5.54], "uncorrected_energy_eV": [0.0, 0.02, -0.03, 0.84, 0.37, 0.05, 0.04], "lengths_angstrom": {"Si1–O252": [1.87, 1.87, 1.87, 1.74, 1.63, 1.62, 1.62], "O252–H254": [0.98, 0.99, 0.98, 1.14, 2.09, 3.16, 3.33]}}}, "hydrogen's_vibrations_in_r²SCAN": {"moving_atoms_with_all_others_held": ["H254"], "harmonic_modes_per_cm": {"start": [487, 1197, 3435], "top": ["842i", 901, 1403], "end": [372, 440, 616]}, "zero_point_energy_to_add_eV": {"barrier": {"H": -0.175, "D": -0.123}, "reverse_barrier": {"H": 0.054, "D": 0.038}, "reaction_energy": {"H": -0.229, "D": -0.162}}}, "rates": {"about": "Estimates as (kT/h) exp(−barrier/kT), with any zero-point term above, and with no entropy or tunnelling. They are for atoms that already lie as at that end, so the supply of a reactant isn't in them. A barrier under 0.15 eV has none, nor has a path with no top between its ends, or an end that is held or that lies over a dip. The isotope ratio is from the harmonic partition functions of the modes above. An error of 0.1 eV is a factor of 18 at 125 °C, and of 6 at 400 °C.", "forward at 125 °C": {"log10_per_second": {"HSE06": 3.5, "HISS": 2.3, "LC-ωPBE": 2.6, "r²SCAN": 4.5, "r²SCAN+rVV10": 4.6, "RPBE": 5.0}, "spread_in_decades": 2.7, "rate_over_that_with_D_for_every_moving_H": 4.9}, "forward at 400 °C": {"log10_per_second": {"HSE06": 7.6, "HISS": 6.9, "LC-ωPBE": 7.0, "r²SCAN": 8.2, "r²SCAN+rVV10": 8.2, "RPBE": 8.5}, "spread_in_decades": 1.6, "rate_over_that_with_D_for_every_moving_H": 2.7}, "reverse at 125 °C": {"log10_per_second": {"HSE06": 3.2, "HISS": 0.1, "LC-ωPBE": -0.5, "r²SCAN": 2.2, "r²SCAN+rVV10": 2.2, "RPBE": 6.2}, "spread_in_decades": 6.7, "rate_over_that_with_D_for_every_moving_H": 0.9}, "reverse at 400 °C": {"log10_per_second": {"HSE06": 7.4, "HISS": 5.6, "LC-ωPBE": 5.2, "r²SCAN": 6.8, "r²SCAN+rVV10": 6.8, "RPBE": 9.1}, "spread_in_decades": 3.9, "rate_over_that_with_D_for_every_moving_H": 1.2}}, "electrons_in_HSE06": {"gap of 4H-SiC, eV": 3.13, "start": {"iao_charges": {"O252": -0.66, "H253": 0.4, "H254": 0.41, "Si1": 1.13}, "hirshfeld_spins": {"Si1": 0.2, "Si21": 0.1, "Si17": 0.08, "Si33": 0.07}, "localised orbitals over the valence edge of 4H-SiC": [{"eV": 2.63, "spin": "up", "filling": 1.0, "largest_shares": {"Si1": 0.2, "Si21": 0.08, "C8": 0.06, "Si17": 0.06}}]}, "top": {"iao_charges": {"O252": -0.68, "H253": 0.4, "H254": 0.22, "Si1": 1.31}, "hirshfeld_spins": {"H254": 0.15, "O252": 0.12, "Si29": 0.12, "Si11": 0.09}, "localised orbitals over the valence edge of 4H-SiC": [{"eV": 2.97, "spin": "up", "filling": 1.0, "largest_shares": {"H254": 0.28, "O252": 0.09, "Si29": 0.07, "C30": 0.05}}]}, "end": {"iao_charges": {"O252": -0.83, "H253": 0.39, "H254": 0.02, "Si1": 1.37}, "hirshfeld_spins": {"H254": 0.64}, "localised orbitals over the valence edge of 4H-SiC": [{"eV": -0.2, "spin": "up", "filling": 1.0, "largest_shares": {"H254": 0.23, "N16": 0.16, "N10": 0.07, "C28": 0.04}}]}}, "ends_in_HSE06": {"start": [{"atom": "O252", "bonds_angstrom": {"H254": 0.979, "H253": 0.989, "Si1": 1.863}, "bond_angles_degrees": [105.6, 115.8, 117.3]}, {"atom": "H253", "bonds_angstrom": {"O252": 0.989}}, {"atom": "H254", "bonds_angstrom": {"O252": 0.979}}, {"atom": "Si1", "bonds_angstrom": {"N2": 1.754, "O252": 1.863, "C20": 1.864, "C8": 1.905}, "bond_angles_degrees": [96.8, 98.9, 99.2, 113.4, 116.1, 124.2]}], "end": [{"atom": "O252", "bonds_angstrom": {"H253": 0.964, "Si1": 1.62}, "bond_angles_degrees": [118.6]}, {"atom": "H253", "bonds_angstrom": {"O252": 0.964}}, {"atom": "H254", "bonds_angstrom": {}}, {"atom": "Si1", "bonds_angstrom": {"O252": 1.62, "N2": 1.77, "C20": 1.886, "C8": 1.92}, "bond_angles_degrees": [106.0, 106.6, 107.3, 108.6, 112.8, 115.0]}]}, "near_atoms_in_HSE06_angstrom": {"start": {"H254": [0.19, -1.07, -0.25], "O252": [1.02, -0.58, -0.42], "H253": [1.5, -1.1, -1.11], "Si1": [1.97, -0.06, 1.09], "O210": [-0.51, 2.09, -0.62], "N16": [-1.93, -0.85, 1.11], "Si29": [-0.88, -0.23, 2.39], "Si11": [0.14, 2.39, 0.86], "N2": [1.72, 1.67, 1.0], "C20": [0.88, -0.9, 2.35], "O207": [-0.85, -2.63, -0.43], "O197": [-1.45, -1.27, -2.66], "Si15": [-1.79, -2.6, 0.94], "O229": [1.96, 0.56, -3.01], "Si168": [-0.91, 2.62, -2.09], "Si179": [-1.15, -2.71, -2.02], "Si9": [-3.53, -0.15, 0.99], "C8": [3.63, -0.92, 0.71], "O237": [-2.31, 1.94, -2.57], "O245": [2.27, -1.88, -2.38], "N10": [-3.57, 1.6, 1.09], "Si178": [0.86, 1.13, -4.05], "Si17": [2.69, 2.22, 2.39], "Si33": [1.82, -0.24, 3.89], "Si177": [3.05, -0.6, -3.05], "O223": [-4.37, -0.58, -0.36], "O193": [4.31, -0.31, -2.11], "Si180": [1.68, -3.23, -3.12], "Si21": [4.4, -0.24, 2.39]}, "top, those over 0.1 Å from the start": {"H254": [0.0, 0.0, 0.0], "O252": [0.92, -0.45, -0.49], "H253": [1.14, 0.0, -1.34], "Si1": [1.86, -0.1, 0.92], "Si29": [-0.84, -0.2, 2.27], "O207": [-0.87, -2.77, -0.42], "O229": [1.8, 0.4, -2.93], "O245": [2.4, -2.03, -2.41]}, "end, those over 0.1 Å from the start": {"H254": [-2.3, 0.37, -0.81], "O252": [0.91, -0.47, -0.45], "H253": [1.08, 0.01, -1.27], "Si1": [1.81, -0.12, 0.85], "O207": [-0.87, -2.78, -0.42], "O229": [1.83, 0.42, -2.97], "O245": [2.42, -2.03, -2.42]}}, "other_routes_in_r²SCAN": ["Its top lies 0.09 eV over the given one's, and in it Si1–O252 doesn't change as named."], "run_times": ["r²SCAN relaxation in our DFT code (251 atoms): 35 s on 16 vCPUs (AMD EPYC).", "r²SCAN single point with a search for lower states in our DFT code, 5 runs (250 to 253 atoms): 76 to 1,100 s each on 16 vCPUs (AMD EPYC, Intel Xeon).", "sketches of the reaction's routes from a model of springs: 5 s on 2 vCPUs (Intel Xeon).", "searches for saddles and their ends with a learned potential, and not DFT (253 atoms): 59 s on one shared H100.", "r²SCAN single point in our DFT code, 7 runs (253 atoms): 48 to 229 s each on 16 vCPUs (AMD EPYC, Intel Xeon).", "r²SCAN relaxation of a reaction's end in our DFT code, 15 runs (250 to 253 atoms): 68 to 461 s each on 16 vCPUs (AMD EPYC, AMD EPYC 9755, Intel Xeon, Intel Xeon 6975P-C, Intel Xeon Platinum 8259CL).", "search of the reaction's routes with the learned potential PET-MAD (253 atoms): 1,084 s on 16 vCPUs (Intel Xeon).", "r²SCAN elastic band in our DFT code, 2 runs (253 atoms): 2,214 to 3,384 s each on 16 vCPUs (AMD EPYC, Intel Xeon).", "HSE06 relaxation in our DFT code (251 atoms): 246 s on 16 vCPUs (AMD EPYC).", "HSE06 single point with a search for lower states in our DFT code, 2 runs (250 to 251 atoms): 24 to 25 s each on one H200.", "HSE06 relaxation of a reaction's end in our DFT code, 2 runs (253 atoms): 581 to 609 s each on 16 vCPUs (AMD EPYC, Intel Xeon).", "HSE06 elastic band in our DFT code (253 atoms): 7,261 s on 32 vCPUs (Intel Xeon).", "HSE06 single point with a search for lower states in our DFT code, 3 runs (253 atoms): 1,250 to 2,386 s each on 16 vCPUs (Intel Xeon).", "HSE06 relaxation of a reaction's end in our DFT code (250 atoms): 14 s on one H200.", "HISS single point with a search for lower states in our DFT code, 3 runs (253 atoms): 1,342 to 2,090 s each on 16 vCPUs (AMD EPYC 9755, Intel Xeon).", "HISS single point with a search for lower states in our DFT code, 2 runs (250 to 251 atoms): 45 to 59 s each on one H200.", "RPBE single point with a search for lower states in our DFT code, 5 runs (250 to 253 atoms): 72 to 119 s each on 16 vCPUs (AMD EPYC, Intel Xeon).", "r²SCAN+rVV10 single point with a search for lower states in our DFT code, 5 runs (250 to 253 atoms): 118 to 242 s each on 16 vCPUs (AMD EPYC, Intel Xeon).", "LC-ωPBE single point with a search for lower states in our DFT code, 3 runs (253 atoms): 3,326 to 4,936 s each on 16 vCPUs (AMD EPYC, Intel Xeon).", "LC-ωPBE single point with a search for lower states in our DFT code, 2 runs (250 to 251 atoms): 67 to 68 s each on one H200.", "r²SCAN displacements of hydrogen in our DFT code, 3 runs (253 atoms): 204 to 312 s each on 16 vCPUs (AMD EPYC)."]}